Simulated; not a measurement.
{"formula": "Rb3ZrTe3", "space_group": "C2/m", "property": "Bader charges", "method": {"name": "r²SCAN+rVV10, with Bader's analysis of the density", "program": "our DFT code", "known_error": "In our tests on over 100 crystals, our DFT code's and VASP's mean charges of an element differed by 0.01 e in the median, and by about 0.3 e at most, in perchlorates, where our DFT code's match a calculation with all the electrons."}, "notes": ["A Bader charge is not an oxidation state: in a salt it's usually smaller, and in an alloy it also counts how the atoms share the space.", "Our own script averages the atoms' charges, and gives any maximum of the density on a bond between two like atoms of a non-metal or metalloid to those atoms.", "The values leave out spin–orbit coupling.", "The remaining notes are on the crystal's structure and ground state.", "Without spin–orbit coupling, a narrow gap in r²SCAN+rVV10 of a compound of Sb, Te, Hg or Tl can be too wide as well as too narrow."], "structure": {"cell": {"a": 9.509, "b": 14.283, "c": 9.23, "beta": 105.77}, "sites": [["Rb", "4g", 0, 0.1625, 0], ["Rb", "4h", 0, 0.2894, 0.5], ["Rb", "4i", 0.3958, 0, 0.1238], ["Zr", "4i", 0.1431, 0, 0.6395], ["Te", "4i", 0.1468, 0, 0.3355], ["Te", "8j", 0.2167, 0.3417, 0.218]], "relaxed_in": "r²SCAN+rVV10", "starting_structure": "a calculated one from the Alexandria database"}, "values": {"mean_charges_e": {"Rb": 0.79, "Zr": 1.44, "Te": -1.27}, "mean_basin_volumes_Å3": {"Rb": 32.0, "Zr": 19.7, "Te": 61.1}}, "ground_state": {"method": "r²SCAN+rVV10", "program": "our DFT code", "energy_above_hull_meV_per_atom": 31, "magnetic_order": "none"}, "run_times": {"this_property": ["Our DFT code, r²SCAN+rVV10 single point with Bader charges (14 atoms, 64 k-points): 10 s on 16 vCPUs (AMD EPYC)."]}}